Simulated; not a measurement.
{"formula": "Sr2Rh4PtB4", "space_group": "Fmmm", "property": "surface energy and work function", "of": {"face": "(0 0 1)", "termination": "half a plane of Rh, with Sr at 1.19 Å beneath it as cut"}, "method": {"name": "r²SCAN on a slab", "program": "dft", "known_error": "In our r²SCAN tests, work functions were 0.2 eV too low on average and up to 0.7 (37 faces of 16 crystals), and five elements' mean surface energies within 21% of measurement; compounds' are untested."}, "notes": ["The surface stress is rough: in our test on one face of a metal, it went from 0.8 to 1.9 N/m with the mesh and the thickness.", "The cut leaves half of one plane on each side, and a face that ends in a whole plane can have very different values.", "The slab is bare and stoichiometric. A learned potential (PET-OMat) chose its cut and starting positions, from which r²SCAN relaxed it. A reconstruction may have been missed, and no other thickness was tried.", "The values leave out spin–orbit coupling."], "structure": {"cell": {"a": 5.571, "b": 10.057, "c": 11.302}, "sites": [["Sr", "8i", 0, 0, 0.3553], ["Rh", "8e", 0.25, 0.25, 0], ["Rh", "8f", 0.25, 0.25, 0.25], ["Pt", "4a", 0, 0, 0], ["B", "16m", 0, 0.1668, 0.1289]], "relaxed_in": "r²SCAN", "starting_structure": "a calculated one, made by putting other elements into a structure from the Materials Project or the Crystallography Open Database and relaxing it with the learned potential PET-OMat", "slab": {"atoms": 22, "thickness_A": 11.3, "surface_cell": {"a": 5.57, "b": 5.75, "gamma": 61.0}}}, "values": {"surface_energy_J_per_m2": 2.08, "work_function_eV": 3.16, "tensile_surface_stress_averaged_over_directions_N_per_m": 2.2, "outer_atoms_move_out_from_slab_middle_A": {"Rh": -0.17}}, "ground_state": {"method": "r²SCAN", "program": "dft", "energy_above_hull_meV_per_atom": 0, "magnetic_order": "none"}, "notes_on_the_results": {"notes": ["The cut breaks 14.3 Rh–B (2.12 Å), 14.3 Rh–Rh (2.79 to 2.83 Å), 14.3 Sr–B (3.06 Å), 14.3 Sr–Rh (3.11 Å) and 7.1 Sr–Sr (3.66 Å) bonds per nm², for the two new faces together.", "Another cut of this face gives 2.03 J/m², as the mean of its two sides."]}, "run_times": {"this_property": ["The learned potential PET-OMat, first guess at the structure, which DFT may not use (11 atoms): 8 s on 4 vCPUs (AMD EPYC).", "The learned potential PET-OMat, screening and relaxations of candidate slabs, 3 runs (at most 112 atoms): from 33 s (1 face) to 6.8 min (14 faces) on 16 vCPUs (AMD EPYC), summing to 8.8 min.", "r²SCAN relaxation in a fixed cell, 5 runs (cell with vacuum): from 22 s (22 atoms, 49 k-points, 5 steps) to 1.9 min (66 atoms, 24 k-points, 5 steps) on 16 vCPUs (AMD EPYC), summing to 5.9 min.", "r²SCAN single point, 9 runs: from 18 s (11 atoms, 1,200 k-points) to 2.2 min (66 atoms, 54 k-points, cell with vacuum) on 16 vCPUs, summing to 10 min.", "Together these used 6.7 vCPU-hours.", "These runs were for 5 cuts of its faces together."]}}